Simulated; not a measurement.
{"formula": "Gd", "space_group": "P6_3/mmc", "property": "Bader charges", "method": {"name": "r²SCAN, with Bader's analysis of the density", "program": "our DFT code", "known_error": "In our tests on over 100 crystals, our DFT code's and VASP's mean charges of an element differed by 0.01 e in the median, and by about 0.3 e at most, in perchlorates, where our DFT code's match a calculation with all the electrons."}, "notes": ["A Bader charge is not an oxidation state: in a salt it's usually smaller, and in an alloy it also counts how the atoms share the space.", "Our own script averages the atoms' charges, and gives any maximum of the density on a bond between two like atoms of a non-metal or metalloid to those atoms.", "Electrons between the atoms, as in an electride, count as an atom's unless the density has a maximum there.", "The remaining notes are on the crystal's structure and ground state.", "r²SCAN can choose the wrong magnetic order in a metal."], "structure": {"cell": {"a": 3.639, "c": 5.908}, "sites": [["Gd", "2c", "1/3", "2/3", 0.25]], "relaxed_in": "r²SCAN", "starting_structure": "a measured one from the Crystallography Open Database"}, "values": {"mean_charges_e": {"Gd": 0.0}, "mean_basin_volumes_Å3": {"Gd": 33.9}}, "ground_state": {"method": "r²SCAN", "program": "our DFT code", "energy_above_hull_meV_per_atom": 0, "magnetic_order": "ferromagnetic"}, "run_times": {"this_property": ["Our DFT code, r²SCAN single point with Bader charges (2 atoms, 3,888 k-points, spin-polarised): 46 s on 4 vCPUs (AMD EPYC)."]}}